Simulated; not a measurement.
{"formula": "InCr5Se8", "space_group": "Cm", "property": "electric field gradients and quadrupole couplings", "method": {"name": "r²SCAN", "program": "dft", "known_error": "In our tests on 74 crystals, none a known magnet or with a U, 83 quadrupole couplings lay typically 10% from the measured ones, but small ones can be far off, and in four salts with nearly degenerate d orbitals Fe's Mössbauer splittings were mostly 1.6 to 3 times too large."}, "notes": ["The gradients are for atoms at rest. Vzz is the tensor's principal value of largest size. A coupling is the size of eQVzz/h, for the isotope's tabulated quadrupole moment Q (Stone, IAEA, INDC(NDS)-0833, 2021). A site's number counts its element's sites in the structure's order.", "Spin–orbit coupling is left out, which can move the gradients at and beside In. In our tests it moved some heavy elements' by next to nothing, and Bi's in Bi₂Se₃ by over half.", "The gradients are those of the magnetic state, whose order, uneven filling of the orbitals or slight distortion can give a site a gradient or an asymmetry that the structure's symmetry forbids. Where it makes a site's atoms differ, the largest is given. An NQR line leaves out the hyperfine field of that order, which would split it.", "The remaining notes are on the crystal's structure and ground state.", "r²SCAN can choose the wrong magnetic order, or give one to a crystal that really has none."], "caution": "Some of these results are doubtful; see the notes after them.", "values": {"sites": {"In": {"Vzz_1e21_V_per_m2": -0.95, "asymmetry": 0.45, "Vzz_axis": "at 75° to its shortest bond (to Se)", "isotope": "115In", "quadrupole_coupling_size_MHz": 17.7, "highest_NQR_line_MHz": 2.9}, "Cr1": {"Vzz_1e21_V_per_m2": -0.96, "asymmetry": 0.25, "isotope": "53Cr", "quadrupole_coupling_size_MHz": 3.5, "highest_NQR_line_MHz": 1.77}, "Cr2": {"Vzz_1e21_V_per_m2": -1.61, "asymmetry": 0.19, "isotope": "53Cr", "quadrupole_coupling_size_MHz": 5.84, "highest_NQR_line_MHz": 2.94}, "Cr3": {"Vzz_1e21_V_per_m2": -1.6, "asymmetry": 0.54, "isotope": "53Cr", "quadrupole_coupling_size_MHz": 5.81, "highest_NQR_line_MHz": 3.04}, "Cr4": {"Vzz_1e21_V_per_m2": 0.87, "asymmetry": 0.71, "isotope": "53Cr", "quadrupole_coupling_size_MHz": 3.16, "highest_NQR_line_MHz": 1.71}, "Cr5": {"Vzz_1e21_V_per_m2": 0.5, "asymmetry": 0.85, "isotope": "53Cr", "quadrupole_coupling_size_MHz": 1.81, "highest_NQR_line_MHz": 1.01}, "Se1": {"Vzz_1e21_V_per_m2": 4.41, "asymmetry": 0.8}, "Se2": {"Vzz_1e21_V_per_m2": -4.42, "asymmetry": 0.18}, "Se3": {"Vzz_1e21_V_per_m2": -4.92, "asymmetry": 0.29}, "Se4": {"Vzz_1e21_V_per_m2": 3.2, "asymmetry": 0.93}, "Se5": {"Vzz_1e21_V_per_m2": -5.24, "asymmetry": 0.42}, "Se6": {"Vzz_1e21_V_per_m2": -3.03, "asymmetry": 0.32}, "Se7": {"Vzz_1e21_V_per_m2": -4.88, "asymmetry": 0.53}, "Se8": {"Vzz_1e21_V_per_m2": 4.58, "asymmetry": 0.49}}}, "structure": {"cell": {"a": 19.065, "b": 3.656, "c": 9.079, "beta": 105.31}, "sites": [["In", "2a", 0, 0, 0], ["Cr", "2a", 0.1276, 0, 0.4666], ["Cr", "2a", 0.1737, 0, 0.8247], ["Cr", "2a", 0.4682, 0, 0.4909], ["Cr", "2a", 0.7649, 0, 0.1588], ["Cr", "2a", 0.8127, 0, 0.5198], ["Se", "2a", 0.045, 0, 0.6417], ["Se", "2a", 0.2318, 0, 0.3382], ["Se", "2a", 0.2973, 0, 0.0021], ["Se", "2a", 0.3867, 0, 0.6706], ["Se", "2a", 0.5531, 0, 0.314], ["Se", "2a", 0.6394, 0, 0.9819], ["Se", "2a", 0.7078, 0, 0.6492], ["Se", "2a", 0.8924, 0, 0.3397]], "relaxed_in": "r²SCAN", "starting_structure": "a guess, made by putting other elements into another crystal's structure, and relaxing or resizing it with learned potentials"}, "ground_state": {"method": "r²SCAN", "program": "dft", "energy_above_hull_meV_per_atom": 15, "magnetic_order": "ferromagnetic"}, "notes_on_the_results": {"notes": ["By Löwdin's projections, In's p orbital along the axis of Vzz holds 0.32 electrons, and the two across it 0.30 each on average. These counts move charge from anions to cations, so they compare only between sites with like neighbours, and to about 0.03 electron. In our tests an imbalance of under 0.2 electron followed the gradient poorly.", "Where the asymmetry is near 1, Vzz's sign and axis say little.", "The remaining notes are on the crystal's structure and ground state.", "The gap depends on the magnetic order: on the k-points of the final runs in r²SCAN, an order with opposed spins at +3.2 meV per Cr has a gap about 0.4 eV wider than the given order's.", "Without a U, the gap in r²SCAN of a compound with moments on an open d shell can be several times too narrow."]}, "run_times": {"this_property": ["r²SCAN single point with electric field gradients (14 atoms, 160 k-points, spin-polarised): 1.8 min on 16 vCPUs (AMD EPYC).", "r²SCAN single point (14 atoms, 160 k-points, spin-polarised): 71 s on 16 vCPUs (AMD EPYC).", "Together these used 47 vCPU-minutes."]}}